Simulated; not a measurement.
{"formula": "Cr3C", "space_group": "Cmcm", "property": "altermagnetism and spin splitting", "method": {"name": "r²SCAN", "program": "dft", "known_error": "Its classing of a given order agreed with a second analysis for all 137 antiferromagnets in our tests, so it is as sure as the calculated order and structure."}, "notes": ["The remaining notes are on the crystal's structure and ground state.", "r²SCAN puts the magnetic metals Cr, Fe and Co too low in energy beside many of their compounds, so one that has been made can seem unstable, most of all where that element is among its competing phases.", "r²SCAN can give a metal moments that are too large, or that the real one lacks, and can choose the wrong order."], "values": {"is_altermagnet": false, "largest_spin_moment_within_a_sphere_μB": 1.81}, "structure": {"cell": {"a": 2.826, "b": 8.743, "c": 6.569}, "sites": [["Cr", "4c", 0, 0.0708, 0.25], ["Cr", "8f", 0, 0.3514, 0.0627], ["C", "4c", 0, 0.7472, 0.25]], "relaxed_in": "r²SCAN", "starting_structure": "a calculated one from the Alexandria database"}, "ground_state": {"method": "r²SCAN", "program": "dft", "energy_above_hull_meV_per_atom": 116, "magnetic_order": "antiferromagnetic"}, "notes_on_the_results": {"notes": ["In the calculated order, spins are opposed in all of the Cr2–Cr2 pairs at 2.41 Å and in none at 2.46 Å. An element's sites are numbered as they come in the structure. The real crystal's pattern can be another.", "It isn't an altermagnet, since a translation takes one spin's atoms to the other's, which makes the two spins' bands the same at every k-point. None of the orders that were searched is one."]}}